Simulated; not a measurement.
{"formula": "Sr2AuP", "space_group": "Fm-3m", "property": "refractive index and optical absorption", "method": {"name": "r²SCAN+rVV10 by independent particles, moved to HSE06's gap, without excitons, local fields, phonons or spin–orbit coupling", "program": "dft", "known_error": "In our tests on 54 crystals with direct gaps over 1.2 eV, it missed the refractive index measured below the gap by 3% on average, while Abbe numbers were about a quarter too high, and absorption near the edge was often only half the measured."}, "notes": ["Coordinates of k are in the reciprocal axes of the conventional cell."], "caution": "Some of these results are doubtful; see the notes after them.", "values": {"refractive_index_at_long_wavelengths": 4.12, "electronic_permittivity": 17.0, "refractive_index_at_589_nm": 2.77, "abbe_number": null, "onset_of_direct_absorption_at_1_per_μm_eV": 1.33, "onset_above_band_gap_eV": 0.43, "onset_of_direct_absorption_at_10_per_μm_eV": 1.34, "direct_absorption_at_589_nm_per_μm": 48, "efficiency_of_an_ideal_solar_cell_0.5_μm_thick_by_direct_absorption_percent": 19.7}, "structure": {"cell": {"a": 7.466}, "sites": [["Sr", "8c", 0.25, 0.25, 0.25], ["Au", "4a", 0, 0, 0], ["P", "4b", 0.5, 0.5, 0.5]], "relaxed_in": "r²SCAN+rVV10", "starting_structure": "a calculated one from the Alexandria database"}, "ground_state": {"method": "r²SCAN+rVV10", "program": "dft", "energy_above_hull_meV_per_atom": 61, "magnetic_order": "none"}, "notes_on_the_results": {"notes": ["Every transition is moved up by 0.09 eV, which makes the least direct gap 1.33 eV, as in HSE06. The band gap in HSE06 is 0.91 eV, and without phonons nothing is absorbed between the two.", "The transition across r²SCAN+rVV10's least direct gap, at a point near k = (0.43, 0.03, 0.03), is allowed: its Kane energy 2|p|²/m is 6.40 eV, as a mean over polarisations.", "Up to 8 eV, the mean ε₂, smoothed by 0.1 eV, has peaks of 38 at 1.5 eV, 18 at 2.7 eV and 8.2 at 6.6 eV.", "Light of 589 nm lies above the direct gap, so the index there is the real part of a complex one, which we haven't tested and which can change fast with the wavelength. The index rises by 0.6039 from 656 to 486 nm, for an Abbe number of 2.9, which doesn't count, since the crystal absorbs at or near those wavelengths.", "Sunlight (AM1.5G) offers 52.1 mA/cm² above the band gap of 0.91 eV, of which a film 500 nm thick on a mirror, with no reflection at its front, absorbs 35.2 by direct transitions. With only the radiative loss of a perfect absorber with that gap, a film's efficiency would be 19.7%. With so indirect a gap a real film also absorbs with a phonon's help, as silicon does, and could be far more efficient.", "Spin–orbit coupling, which is left out, narrows the least direct gap by 0.37 eV, and may move the onsets by as much. A solar cell's efficiency could be far from this one.", "The onsets share the error of HSE06's gap. In our tests on 27 semiconductors to which it gave under 1 eV, HSE06 missed the measured gap by 0.2 eV on average.", "The remaining notes are on the crystal's structure and ground state.", "Another structure of this formula, one from Alexandria in space group P2_1/m, lies 24 meV per atom below the crystal.", "At its size, the gap in r²SCAN+rVV10 is typically 20 to 40% too narrow, by our tests, and can be under half the real one."]}, "run_times": {"this_property": ["HSE06 single point with band energies (4 atoms, 5×5×5 k-mesh, bands at 4 k-points): 7 s on 16 vCPUs (AMD EPYC).", "r²SCAN+rVV10 single point with independent-particle optics (4 atoms, 7×7×7 k-mesh, 52 bands, k·p interpolation between the k-points): 27 s on 4 vCPUs (Intel Xeon).", "r²SCAN+rVV10 single point with independent-particle optics (4 atoms, 7×7×7 k-mesh, 1 k-point for the optics, 17 empty bands): 12 s on 4 vCPUs (Intel Xeon).", "Together these used 4.5 vCPU-minutes."]}}